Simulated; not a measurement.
{"formula": "BaAl2O4", "space_group": "P6_3", "property": "spontaneous polarisation and its reversal", "method": {"name": "r²SCAN, by the Berry phase along a path from a relaxed non-polar structure, at 0 K", "program": "The DFT code, with our own scripts for that structure, the path, the branch and the barrier", "known_error": "In our tests on 22 ferroelectric phases, the polarisation at 0 K was typically 28% from the one measured at finite temperature and usually too high, by half or more in all five with barriers under 5 meV per atom. At worst it was 6.6 times the measured one in SrBi₂Ta₂O₉ and 3.5 times in Sn₂P₂S₆, or 1.9 and 2.3 times other published values, which we took up only after seeing those misses. No measurement tests the barrier or the field."}, "notes": ["The reference was relaxed with its symmetry held, and is given with its own axes, origin and order of sites.", "The reference is the top of the path. Another route could be easier.", "The remaining notes are on the crystal's structure and ground state.", "The gap in r²SCAN is typically 20 to 30% too narrow, by our tests."], "caution": "Some of these results are doubtful; see the notes after them.", "values": {"spontaneous_polarisation_μC_per_cm2": 0, "switching_barrier_upper_bound_meV_per_atom": 0.5, "polar_well_depth_upper_bound_meV_per_atom": 0.5, "ideal_switching_field_upper_bound_MV_per_cm": null, "reference_band_gap_eV": 4.72, "reference_energy_above_the_crystal_meV_per_atom": 0.5, "reference_structure": {"space_group": "C222_1", "cell": {"a": 10.449, "b": 18.103, "c": 8.811}, "sites": [["Ba", "4b", 0, 0.0009, 0.25], ["Ba", "4b", 0, 0.5043, 0.25], ["Ba", "8c", 0.2476, 0.2481, 0.2563], ["Al", "8c", 0.0005, 0.3375, 0.0558], ["Al", "8c", 0.0018, 0.1735, 0.5579], ["Al", "8c", 0.2436, 0.0848, 0.0469], ["Al", "8c", 0.2445, 0.084, 0.4415], ["O", "4a", 0.3168, 0, 0], ["O", "4a", 0.8211, 0, 0], ["O", "4b", 0, 0.3565, 0.25], ["O", "4b", 0, 0.8019, 0.25], ["O", "8c", 0.0671, 0.249, 0.0357], ["O", "8c", 0.0897, 0.0927, 0.9677], ["O", "8c", 0.0906, 0.4087, 0.9737], ["O", "8c", 0.1594, 0.3389, 0.505], ["O", "8c", 0.1636, 0.1605, 0.5139], ["O", "8c", 0.2221, 0.0864, 0.2443]]}}, "structure": {"cell": {"a": 10.458, "c": 8.788}, "sites": [["Ba", "2a", 0, 0, 0], ["Ba", "6c", 0.0078, 0.5008, 0.0123], ["Al", "2b", "1/3", "2/3", 0.202], ["Al", "2b", "1/3", "2/3", 0.801], ["Al", "6c", 0.1538, 0.328, 0.705], ["Al", "6c", 0.1551, 0.3311, 0.3183], ["O", "2b", "1/3", "2/3", 1.0015], ["O", "6c", -0.0031, 0.8196, 0.7342], ["O", "6c", -0.0004, 0.3135, 0.801], ["O", "6c", 0.1108, 0.3211, 0.5116], ["O", "6c", 0.1819, 0.6847, 0.744], ["O", "6c", 0.1793, 0.5009, 0.2567]], "relaxed_in": "r²SCAN", "starting_structure": "a measured one from the Crystallography Open Database"}, "ground_state": {"method": "r²SCAN", "program": "dft", "energy_above_hull_meV_per_atom": 0, "magnetic_order": "none"}, "notes_on_the_results": {"notes": ["The polarisation is under 0.3 μC/cm², which the calculation doesn't resolve, and is given as 0. The polarisation is the change from the reference, a non-polar structure halfway to the reversed crystal, on the one branch that the Berry phase follows over 6 points of a path from there to the crystal, which are interpolated and not relaxed. It is the charge that this route carries, and one that moves other atoms, or turns whole molecules, can give another size or the opposite sign.", "So low a barrier is near the least that the calculation resolves, and heat or zero-point motion may leave the real crystal non-polar.", "No switching field is given, since that needs a clear barrier, and a polarisation that is sizeable and grows steadily all along the path.", "The path has a gap at every point that was calculated.", "Another reference, in space group P6_322, lies 3.0 meV per atom above the crystal. Its unrelaxed path's barrier is 3.0 meV per atom. It gives the same polarisation."]}, "run_times": {"this_property": ["The learned potential PET-OMat, screening of polarisation-switching paths (56 atoms, 2 paths): 17 s on 4 vCPUs (Intel Xeon).", "r²SCAN relaxation, 2 runs (56 atoms): 73 s (16 k-points, 6 steps) and 2.5 min (3×3×3 k-mesh, 9 steps) on 16 vCPUs (AMD EPYC).", "r²SCAN single point, 2 runs (56 atoms): 30 s (80 k-points) and 48 s (48 k-points) on 16 vCPUs (AMD EPYC).", "r²SCAN single point (14 atoms, 245 k-points): 13 s on 4 vCPUs (AMD EPYC).", "r²SCAN single point with band energies, 3 runs (56 atoms, 16 k-points): from 42 s (bands at 7 k-points) to 1.9 min (bands at 39 k-points) on 16 vCPUs, summing to 3.4 min.", "r²SCAN single point with band energies, 3 runs (14 atoms, 75 k-points): from 5 s (bands at 6 k-points) to 14 s (bands at 49 k-points) on 4 vCPUs (AMD EPYC), summing to 27 s.", "r²SCAN single point with Berry-phase polarisation, 12 runs (56 atoms, 3×3×3 k-mesh): 68 s to 3.4 min each on 16 vCPUs, summing to 26 min.", "Together these used 9.3 vCPU-hours."]}}